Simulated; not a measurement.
{"formula": "C6H4ClCu2N5", "space_group": "Cc", "property": "Bader charges", "method": {"name": "r²SCAN+rVV10, with Bader's analysis of the density", "program": "our DFT code", "known_error": "In our tests on over 100 crystals, our DFT code's and VASP's mean charges of an element differed by 0.01 e in the median, and by about 0.3 e at most, in perchlorates, where our DFT code's match a calculation with all the electrons."}, "notes": ["Sites are numbered by element in the order of the structure's list, and are given only where an element's atoms differ by 0.05 e or more.", "A Bader charge is not an oxidation state: in a salt it's usually smaller, and in an alloy it also counts how the atoms share the space.", "Our own script averages the atoms' charges, and gives any maximum of the density on a bond between two like atoms of a non-metal or metalloid to those atoms.", "The remaining notes are on the crystal's structure and ground state.", "r²SCAN binds monovalent Cu in halides too weakly against divalent Cu and the metal, by 0.3 to 0.5 eV for each Cu atom in our tests against measurement. So it makes the real CuCl, CuBr and CuI unstable, and halides with less Cu too stable.", "r²SCAN+rVV10 puts Cu's and Ag's filled d levels too high, so such a compound's gap is typically 0.6 to 1.1 eV too narrow, and can close."], "caution": "The crystal's structure or ground state is in some doubt; see the notes after the results.", "values": {"mean_charges_e": {"Cu": 0.71, "C": 0.33, "N": -0.63, "H": 0.11, "Cl": -0.69}, "charges_of_unlike_sites_e": {"C1": 0.5, "C2": 0.5, "C3": -0.02, "C4": -0.02, "C5": 0.01, "C6": 1.02, "N1": -1.32, "N2": -0.67, "N3": -0.75, "N4": -0.2, "N5": -0.22, "H1": 0.13, "H2": 0.09, "H3": 0.09, "H4": 0.14}, "mean_basin_volumes_Å3": {"Cu": 15.3, "C": 9.2, "N": 11.7, "H": 5.4, "Cl": 25.8}}, "structure": {"cell": {"a": 19.553, "b": 3.513, "c": 11.466, "beta": 102.85}, "sites": [["Cu", "4a", 0, -0.0065, 0], ["Cu", "4a", 0.0946, 0.1666, 0.3139], ["C", "4a", 0.2098, 0.0634, 0.2103], ["C", "4a", 0.2408, 0.3329, 0.3982], ["C", "4a", 0.277, 0.1069, 0.1939], ["C", "4a", 0.3099, 0.378, 0.3897], ["C", "4a", 0.3285, 0.2734, 0.2835], ["C", "4a", 0.3961, 0.3547, 0.2563], ["N", "4a", 0.1907, 0.1827, 0.3103], ["N", "4a", 0.4033, 0.3359, 0.143], ["N", "4a", 0.4555, 0.4804, 0.3289], ["N", "4a", 0.4675, 0.4541, 0.1449], ["N", "4a", 0.4998, 0.4603, 0.7565], ["H", "4a", 0.169, 0.0656, 0.6423], ["H", "4a", 0.2231, 0.4288, 0.4765], ["H", "4a", 0.2898, 0.0153, 0.1112], ["H", "4a", 0.347, 0.5072, 0.4633], ["Cl", "4a", 0.0857, 0.5085, 0.5003]], "relaxed_in": "r²SCAN+rVV10", "starting_structure": "a measured one from the Crystallography Open Database"}, "ground_state": {"method": "r²SCAN+rVV10", "program": "our DFT code", "energy_above_hull_meV_per_atom": 270, "magnetic_order": "none"}, "notes_on_the_results": {"notes": ["The remaining notes are on the crystal's structure and ground state.", "Its volume ends 6% smaller than in the measured structure from which it began."]}, "run_times": {"this_property": ["Our DFT code, r²SCAN+rVV10 single point with Bader charges (36 atoms, 144 k-points): 43 s on 16 vCPUs (AMD EPYC)."]}}